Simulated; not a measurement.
{"formula": "HfSe3", "space_group": "P2_1/m", "property": "Bader charges", "method": {"name": "r²SCAN+rVV10, with Bader's analysis of the density", "program": "our DFT code", "known_error": "In our tests on over 100 crystals, our DFT code's and VASP's mean charges of an element differed by 0.01 e in the median, and by about 0.3 e at most, in perchlorates, where our DFT code's match a calculation with all the electrons."}, "notes": ["Sites are numbered by element in the order of the structure's list, and are given only where an element's atoms differ by 0.05 e or more.", "A Bader charge is not an oxidation state: in a salt it's usually smaller, and in an alloy it also counts how the atoms share the space.", "Our own script averages the atoms' charges, and gives any maximum of the density on a bond between two like atoms of a non-metal or metalloid to those atoms.", "The values leave out spin–orbit coupling.", "The remaining notes are on the crystal's structure and ground state.", "With spin–orbit coupling a gap in r²SCAN+rVV10 is usually too narrow, so it needn't be nearer the real one than the gap without."], "caution": "The crystal's structure or ground state is in some doubt; see the notes after the results.", "structure": {"cell": {"a": 5.404, "b": 3.726, "c": 9.463, "beta": 97.66}, "sites": [["Hf", "2e", 0.2139, 0.25, 0.3435], ["Se", "2e", 0.047, 0.25, 0.8259], ["Se", "2e", 0.6118, 0.25, 0.8307], ["Se", "2e", 0.7372, 0.25, 0.4469]], "relaxed_in": "r²SCAN+rVV10", "starting_structure": "a calculated one from the Materials Project"}, "values": {"mean_charges_e": {"Hf": 2.03, "Se": -0.68}, "charges_of_unlike_sites_e": {"Se1": -0.49, "Se2": -0.49, "Se3": -1.06}, "mean_basin_volumes_Å3": {"Hf": 12.9, "Se": 27.2}}, "ground_state": {"method": "r²SCAN+rVV10", "program": "our DFT code", "energy_above_hull_meV_per_atom": 0, "magnetic_order": "none"}, "notes_on_the_results": {"notes": ["The remaining notes are on the crystal's structure and ground state.", "At its size, the gap in r²SCAN+rVV10 is typically 20 to 40% too narrow, by our tests, and can be under half the real one."]}, "run_times": {"this_property": ["Our DFT code, r²SCAN+rVV10 single point with Bader charges (8 atoms, 210 k-points): 32 s on 4 vCPUs (Intel Xeon)."]}}